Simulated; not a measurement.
{"formula": "Rb2Li2PaSe4", "space_group": "C2/m", "property": "orbital make-up of the electronic states", "method": {"name": "r²SCAN+rVV10, with Löwdin's projections of the states", "program": "our DFT code", "known_error": "In our tests on 61 crystals, our DFT code and VASP agreed within 0.05 eV on a centre and 1 point on a share nine times in ten, but another choice of orbitals often changes a share by 10 to 60% of itself, and typically moves a centre by 0.1 eV, or by 0.3 for an early metal's d and 0.7 for a metal's p."}, "notes": ["Our DFT code projects the states on free atoms' orbitals, made orthogonal by Löwdin's method, and our own script averages over energy, so counts and shares are approximate.", "A shell's centre is the mean energy of the middle 80% of its filled states, over all its element's atoms, and its marks are the means around their 10% and 90% points. Its count includes its share of the bonds, so a formally empty shell has one too.", "Energies are from the valence-band top, and states are counted down to −12 eV, or −17 for Rb 4p, Pa 6d and Se 4p. A shell may have gaps between its marks, so its centre is a mean and needn't be a level. Weight in a distant band can pull a mark far out, and the centre too.", "In reality the 5f states of Pa are much changed by spin–orbit coupling and by correlation, which are left out, so their figures are only a rough guide.", "The shares of the highest filled and the lowest empty state are means over any states that are degenerate with them. Those within 0.3 eV can differ, since a flatter band nearby can outweigh that state.", "The rest of the states lies in shells that aren't named, such as most elements' outer s, or in no orbital, as between the atoms. Most metals' empty p shells aren't projected on, so their neighbours' counts and shares take in part of that weight.", "The d shell of Pa is wide enough to take in part of the neighbours' states, so its weight in the filled states can be too high.", "These states are calculated without spin–orbit coupling, which would split Rb 4p and Se 4p.", "The remaining notes are on the crystal's structure and ground state.", "Few compounds of Pa have been made, so a missing competing phase is likelier than usual.", "A partly filled 5f shell has several states in r²SCAN, and a calculation can end in one that is up to 0.1 eV per atom above the lowest, with another gap and another ranking of the magnetic orders.", "r²SCAN puts the filled 5f levels of protactinium too high and the empty ones too low, so the real gap may be much wider than r²SCAN's.", "With spin–orbit coupling a gap in r²SCAN+rVV10 is usually too narrow, so it needn't be nearer the real one than the gap without.", "r²SCAN+rVV10 can choose the wrong magnetic order, or give one to a crystal that really has none."], "caution": "The crystal's structure or ground state is in some doubt; see the notes after the results.", "values": {"filled_shells": {"Rb 4p": {"electrons_per_atom": 6.0, "centre_eV": -11.94, "lower_mark_eV": -12.3, "upper_mark_eV": -11.8}, "Pa 6d": {"electrons_per_atom": 2.4, "centre_eV": null, "lower_mark_eV": null, "upper_mark_eV": -2.7}, "Pa 5f": {"electrons_per_atom": 1.8, "centre_eV": -1.0, "lower_mark_eV": -2.8, "upper_mark_eV": 0.0}, "Se 4p": {"electrons_per_atom": 4.9, "centre_eV": -2.84, "lower_mark_eV": -3.9, "upper_mark_eV": -2.0}}, "shares_within_0.3_eV_of_the_valence_band_top_percent": {"Pa 5f": 99}, "shares_within_0.3_eV_of_the_conduction_band_bottom_percent": {"Pa 5f": 78, "Pa 6d": 12, "Se 4p": 5, "the rest": 5}, "shares_of_the_highest_filled_state_percent": {"Pa 5f": 99, "Se 4p": 1}, "shares_of_the_lowest_empty_state_percent": {"Pa 5f": 76, "Pa 6d": 16, "Se 4p": 4, "the rest": 4}}, "structure": {"cell": {"a": 15.538, "b": 4.29, "c": 7.916, "beta": 109.75}, "sites": [["Rb", "4i", 0.1383, 0, 0.5637], ["Li", "4i", 0.3179, 0, 0.0118], ["Pa", "2a", 0, 0, 0], ["Se", "4i", 0.1946, 0, 0.1663], ["Se", "4i", 0.4828, 0, 0.2325]], "relaxed_in": "r²SCAN+rVV10", "starting_structure": "a calculated one from the Alexandria database"}, "ground_state": {"method": "r²SCAN+rVV10", "program": "our DFT code", "energy_above_hull_meV_per_atom": 0, "magnetic_order": "antiferromagnetic"}, "notes_on_the_results": {"notes": ["Part of Pa 6d lies far down, among the s bands, which pull its lower mark down to −13.1 eV, and can pull its centre too, which comes out at −4.70 eV, so neither is given as a value.", "The highest energy at which Rb 4p holds most of the states is −11.68 eV, and the next band begins 7.15 eV above that.", "The remaining notes are on the crystal's structure and ground state.", "The ground state's moments on protactinium are the spins alone, without the orbital moments that spin–orbit coupling brings. The real moments on protactinium, and their order, may be quite different, or they may vanish."]}, "run_times": {"this_property": ["Our DFT code, r²SCAN+rVV10 single point with density of states (18 atoms, 80 k-points, 8×8×8 k-mesh for the density of states, spin-polarised): 12 min on 16 vCPUs (Intel Xeon)."]}}